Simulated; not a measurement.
{"reaction": "AlMe2I → AlMeI + Me", "what": "Loss of Me from iododimethylaluminium as a radical, in the gas", "ligands": {"Me": "methyl"}, "about": "Each species is calculated as one uncharged molecule in vacuum, in its lowest form found, whatever its form in a real solid, liquid or vapour. Molecules are chosen to fill series, and some have never been made.", "series": ["Loss of Me from MMe2I as a radical, in the gas", "Loss of X from AlIX2 as a radical, in the gas", "Loss of Me from AlMe2Z as a radical, in the gas"], "method": {"program": "The DFT code, in Gaussian basis sets, with all electrons and scalar relativity (X2C).", "structures": "Shapes, conformers and spins were searched with the learned potential OrbMol-v2. The lowest few of each spin were then relaxed in PBE0-D3(BJ), which also gave the harmonic vibrations. That used x2c-TZVPPall on C and H, and the energies' basis on other atoms.", "energies": "Single points on those structures, each with a search for lower electronic states, in x2c-TZVPPall (quadruple zeta from K on) with added diffuse functions, and with no counterpoise correction. Open shells are unrestricted, and so is a singlet where that lowers it. Each species has the spin that is lowest in ωB97M-V, which is the main method. ωB97M(2) is a double hybrid.", "CCSD(T)": "On restricted Hartree–Fock orbitals, in x2c-TZVPPall, plus MP2's change on going to x2c-QZVPPall with added diffuse functions. Hf to Hg instead have cc-pwCVTZ-PP and cc-pwCVQZ-PP, with core potentials. The valence is correlated, with any shells just under it, and the rest is frozen. It isn't extrapolated to a complete basis.", "thermal_terms": "An ideal gas at 1 bar, of rigid rotors with PBE0-D3(BJ)'s unscaled harmonic vibrations. The entropy of modes under about 100 cm⁻¹ is damped by Grimme's formula. Only one conformer counts, so entropies and free energies of floppy molecules are rough. All the methods share these terms, and the spin–orbit shift.", "charges_and_bond_orders": "Intrinsic charges and spin populations come from the DFT code's own form of intrinsic atomic orbitals, and bond orders are Wiberg–Mayer indices in similar orbitals.", "spin_orbit_coupling": "Its shift is that of self-consistent two-component PBE0, in a triple-zeta basis with spin–orbit core potentials on heavy atoms. A light degenerate radical has its first-order lowering instead, and a free F, Cl or Br atom has its hydride's shift plus that lowering (an atom's from the DFT code's built-in PBE atom)."}, "check_against_measurements": "This reaction counts as unchecked, as the check had too few cases like it. On 36 measured main-group bond enthalpies (nearly all to H, halogens or alkyls, and none of them to Ga or In), ωB97M-V is off by a mean of 10 kJ/mol (3.1%), and passes the marks that were set beforehand.", "check_of_the_search": "Of 139 random reactions that were searched again, with 2.5 times the effort and other random starts, 0 of 263 species and 2 of 32 saddles came out over 4 kJ/mol lower. The largest fall in a barrier was 41 kJ/mol (13%). The reaction enthalpies moved by a mean of 0.1 kJ/mol (0.04%). That leaves out 1 whose repeat hadn't ended.", "products_less_reactants": {"enthalpy_at_298_K_kJ_per_mol": {"ωB97M-V": 349.2, "PBE0-D3(BJ)": 326.2, "r²SCAN-D4": 313.0, "ωB97M(2)": 345.8, "CCSD(T)": 339.1}, "agreement": "The 5 values agree on its sign. They span 36 kJ/mol, or 10% of ωB97M-V's.", "its_parts_kJ_per_mol": {"ωB97M-V electronic energy": 362.3, "spin–orbit shift": -0.4, "PBE0-D3(BJ) zero-point energy": -16.3, "heating to 298 K": 3.6}, "PBE0-D3(BJ)_entropy_at_298_K_J_per_mol_K": 149, "ωB97M-V_Gibbs_energy_at_1_bar_kJ_per_mol": {"298 K": 305, "500 K": 273, "700 K": 242}, "D3(BJ)_dispersion's_part_of_PBE0's_value_kJ_per_mol": 5.0}, "the_broken_bond_in_PBE0-D3(BJ)": {"ligand": "Me", "distances_Å": {"Al–C": 1.942}, "bond_order": 0.84, "relaxed_force_constant_N_per_m": 236, "ligand's_intrinsic_charge_e": -0.36, "ligand's_Bader_charge_e": -0.73, "electronic_energy_to_part_the_unrelaxed_fragments_kJ_per_mol": 376, "their_relaxation_afterwards_kJ_per_mol": {"the rest": -1, "the ligand": -37}}, "ceilings_on_the_rate": {"method": "A rough ceiling, as no path was searched: the equilibrium constant, times the rate at which the two products would rejoin if every collision of hard spheres 5 Å across did so, and at most kT/h. A barrier to rejoining, a change of spin or the need to line up makes the real rate lower, perhaps by powers of ten. It's the forward rate alone, in the high-pressure limit, so a small molecule at a reactor's pressure can be far slower, and a surface far faster. The rates aren't checked against measurements, and an error of 10 kJ/mol changes one 8-fold at 300 °C. The methods share their entropies, whose error can be tenfold too, and isn't in the spread.", "200 °C": {"log10_of_the_rate_per_s": {"ωB97M-V": -20.6, "PBE0-D3(BJ)": -18.1, "r²SCAN-D4": -16.6, "ωB97M(2)": -20.2, "CCSD(T)": -19.5}, "spread_across_methods_in_powers_of_ten": 4.0, "in_ωB97M-V": {"set_by": "the products' parting", "ΔH_kJ_per_mol": 349, "log10_of_the_prefactor_of_exp(−ΔH/RT)_per_s": 17.9}}, "300 °C": {"log10_of_the_rate_per_s": {"ωB97M-V": -13.9, "PBE0-D3(BJ)": -11.8, "r²SCAN-D4": -10.6, "ωB97M(2)": -13.6, "CCSD(T)": -13.0}, "spread_across_methods_in_powers_of_ten": 3.3, "in_ωB97M-V": {"set_by": "the products' parting", "ΔH_kJ_per_mol": 348, "log10_of_the_prefactor_of_exp(−ΔH/RT)_per_s": 17.9}}, "400 °C": {"log10_of_the_rate_per_s": {"ωB97M-V": -9.2, "PBE0-D3(BJ)": -7.4, "r²SCAN-D4": -6.3, "ωB97M(2)": -8.9, "CCSD(T)": -8.4}, "spread_across_methods_in_powers_of_ten": 2.8, "in_ωB97M-V": {"set_by": "the products' parting", "ΔH_kJ_per_mol": 348, "log10_of_the_prefactor_of_exp(−ΔH/RT)_per_s": 17.8}}}, "species": [{"species": "AlMe2I", "name": "iododimethylaluminium", "formula": "C2H6AlI", "spin": "singlet", "starts_relaxed": {"by the learned potential": 16, "by DFT, until clearly higher": 1}, "in_PBE0-D3(BJ)": {"bonds_to_the_centre": [{"ligand": "Me", "count": 2, "distances_Å": {"Al–C": 1.942}, "bond_order": 0.84, "relaxed_force_constant_N_per_m": 236, "ligand's_intrinsic_charge_e": -0.36}, {"ligand": "I", "count": 1, "distances_Å": {"Al–I": 2.496}, "bond_order": 1.08, "relaxed_force_constant_N_per_m": 155, "ligand's_intrinsic_charge_e": -0.24}], "angles_degrees": {"C–Al–C": [126], "C–Al–I": [117, 118]}, "centre's_charge_e": {"intrinsic": 0.97, "Bader": 2.25}, "dipole_moment_D": 2.17, "highest_filled_level_eV": -7.33, "orbital_gap_eV": 6.35, "zero_point_energy_kJ_per_mol": 188.4, "entropy_at_298_K_J_per_mol_K": 371, "strongest_harmonic_infrared_bands_[cm⁻¹,km/mol]": [[310, 40], [682, 46], [721, 80], [744, 176], [1216, 43]], "atoms_Å": "Al 0.000 0.000 0.000; C -1.184 -0.502 -1.456; H -2.005 -1.138 -1.123; H -0.638 -1.022 -2.248; H -1.620 0.395 -1.908; C 1.758 0.802 -0.196; H 2.182 0.637 -1.189; H 2.458 0.420 0.551; H 1.691 1.883 -0.042; I -0.821 -0.345 2.332"}}, {"species": "AlMeI", "name": "iodo(methyl)aluminium", "formula": "CH3AlI", "spin": "doublet", "⟨S²⟩_in_ωB97M-V": 0.752, "starts_relaxed": {"by the learned potential": 24, "by DFT, until clearly higher": 3}, "in_PBE0-D3(BJ)": {"bonds_to_the_centre": [{"ligand": "Me", "count": 1, "distances_Å": {"Al–C": 1.963}, "bond_order": 0.88, "relaxed_force_constant_N_per_m": 204, "ligand's_intrinsic_charge_e": -0.34}, {"ligand": "I", "count": 1, "distances_Å": {"Al–I": 2.511}, "bond_order": 1.15, "relaxed_force_constant_N_per_m": 144, "ligand's_intrinsic_charge_e": -0.22}], "angles_degrees": {"C–Al–I": [116]}, "centre's_charge_e": {"intrinsic": 0.56, "Bader": 1.45}, "centre's_intrinsic_spin_population": 0.77, "dipole_moment_D": 2.03, "highest_filled_level_eV": -5.72, "orbital_gap_eV": 3.1, "zero_point_energy_kJ_per_mol": 93.9, "entropy_at_298_K_J_per_mol_K": 326, "strongest_harmonic_infrared_bands_[cm⁻¹,km/mol]": [[319, 49], [613, 44], [678, 36], [1179, 5], [1433, 8]], "atoms_Å": "Al 0.000 0.000 0.000; C 1.034 1.666 0.102; H 1.290 1.988 -0.911; H 0.494 2.470 0.604; H 1.967 1.474 0.638; I 1.126 -1.949 -1.113"}}, {"species": "Me", "name": "methyl radical", "formula": "CH3", "smiles": "[CH3]", "spin": "doublet", "⟨S²⟩_in_ωB97M-V": 0.753}], "run_times": ["search over shapes, conformers and spins, with the learned potential OrbMol-v2, 3 runs (4 to 10 atoms): 14 to 25 s each on 4 vCPUs (AMD EPYC, Intel Xeon).", "PBE0-D3(BJ) relaxations and vibrations, in the DFT code, 3 runs (4 to 10 atoms): 14 to 209 s each on 4 vCPUs (AMD EPYC, Intel Xeon).", "single points in four functionals, with PBE0's charges and bond orders, in the DFT code, 3 runs (4 to 10 atoms): 15 to 80 s each on 4 vCPUs (AMD EPYC).", "PBE0 single points without and with spin–orbit coupling, in the DFT code, 3 runs (4 to 10 atoms): 3 to 33 s each on 4 vCPUs (AMD EPYC).", "CCSD(T) in a triple-zeta basis, and MP2 in a quadruple-zeta one, in the DFT code (10 atoms): 24 s on 16 vCPUs (AMD EPYC).", "CCSD(T) in a triple-zeta basis, and MP2 in a quadruple-zeta one, in the DFT code (6 atoms): 37 s on 8 vCPUs (AMD EPYC).", "CCSD(T) in a triple-zeta basis, and MP2 in a quadruple-zeta one, in the DFT code (4 atoms): 4 s on 4 vCPUs (AMD EPYC).", "PBE0-D3(BJ) single points of the two unrelaxed fragments, in the DFT code (6 atoms): 9 s on 4 vCPUs (AMD EPYC)."]}